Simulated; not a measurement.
{"fragment": "BHCl2", "formula": "BHCl2", "face": "Rh(100)", "about": "Part of a network of reactions for the thermal atomic layer deposition of Rh on itself. The slab was cut from the crystal at rev-vdW-DF2's lattice (a = 3.811 Å), and is 7.6 Å thick, with its lowest 60% of atoms held. In rev-vdW-DF2 its surface energy is 14% above that of the lowest face that was tried, (111). In rev-vdW-DF2's tests of this slab with Cl, CO and an adatom, a finer k-mesh than the energies' moved an energy of adsorption by up to 0.01 eV (0.6%), a wider cell (where the site was the same) by 0.007 eV (0.4%), and more held layers by 0.02 eV (1.1%), where the percentages are of those energies' mean size.", "method": "Plane-wave PAW DFT. rev-vdW-DF2 made the structures and vibrations, from starts that learned potentials proposed, and r²SCAN+rVV10, optB88-vdW and RPBE are single points on those structures. optB88-vdW is close kin to rev-vdW-DF2, so their agreement shows little, and RPBE has no dispersion, so it binds large fragments too weakly. A star marks what is adsorbed. Each fragment is alone in its cell on a clean face, where a film that grows is crowded and rough. Energies are electronic, with no zero-point energy unless they say so. The slab is Rh80, with its lowest 48 atoms held, in a cell of 1.16 nm² by 25 Å, with a dipole correction. Its k-mesh is 2×2 shifted for structures and 3×3 for energies, which are extrapolated from a Gaussian smearing of 0.2 eV. Each energy had a search for lower electronic states. rev-vdW-DF2's also tested for a magnet, and the other methods have spin only where it found one. Free molecules and solids were relaxed in rev-vdW-DF2 too, in cells and meshes of their own, and each method has one cutoff for them and the slab. Atoms count as bonded within 1.22 times the sum of their covalent radii plus 0.1 Å, and hollows of different stacking aren't told apart. Wavenumbers are with the slab held still, so by the reduced mass the stretch of a bond to one of its atoms is too low, by up to about half where that atom is much the lighter.", "search": "The learned potential PET-MAD relaxed 112 starts, which were made by docking it at random sites. It then tried 64 changes to the lowest. Another learned potential relaxed 144 more starts. DFT relaxed 5 of the proposed structures.", "known_errors": ["Against 9 binding energies of H, O and small molecules on Ru, Rh and Ir, derived from measurements, the mean absolute error was 0.33 eV (29% of the mean size) in rev-vdW-DF2, 0.49 (43%) in r²SCAN+rVV10, 0.33 (29%) in optB88-vdW and 0.29 (25%) in RPBE. In rev-vdW-DF2, all of them were too strong. RPBE's error is mostly that of NH₃ and two alkanes, which it binds too weakly or not at all. In rev-vdW-DF2, 7 differences between them of over 0.2 eV (0.61 on average) were 25% off, and 100% had the right sign. So rev-vdW-DF2 missed our pass mark (0.2 eV and 25%, with differences under 50% off and 85% right in sign). Trends between faces are barely tested. No measured case had a halogen, a precursor or a large ligand, or was on Mo or a compound.", "A random 75 early fragments were searched again, about three times as hard and from another seed. In rev-vdW-DF2 that found a state over 0.1 eV lower (3% of a mean formation energy) in 6 of them, by at most 0.8 eV. The larger ones among them had had about 50 to 65 starts on PET-MAD, where later ones have 112."], "first_starts_that_became_something_else_on_PET-MAD": {"BCl* + Cl* + H*": 49, "BCl2* + H*": 3, "BH* + 2 Cl*": 1}, "adsorption_energy_eV": {"reaction": "BHCl2(g) → BHCl2*", "rev-vdW-DF2": -1.95, "r²SCAN+rVV10": -2.33, "optB88-vdW": -1.86, "RPBE": -0.92, "range": "1.41 eV, 80% of their mean size (0.47 eV without RPBE)", "signs": "agree"}, "formation_energy_eV": {"reaction": "2 HCl(g) + BH3(g) → BHCl2* + 2 H2(g)", "rev-vdW-DF2": -3.74, "r²SCAN+rVV10": -4.1, "optB88-vdW": -3.65, "RPBE": -2.54, "range": "1.56 eV, 44% of their mean size (0.45 eV without RPBE)", "signs": "agree"}, "desorption": {"about": "Whole, by detailed balance with an ideal gas, assuming that every collision sticks with no barrier, on 15 sites a nm². It may react sooner. The adsorbate's atoms vibrate harmonically on a rigid slab, with imaginary modes and those under 50 cm⁻¹ raised to that, which understates the entropy of what is loosely bound.", "°C": [200, 300, 400], "rev-vdW-DF2_zero_point_change_on_adsorbing_eV": -0.04, "free_energy_of_adsorption_at_10_Pa_eV": {"rev-vdW-DF2": [-0.76, -0.51, -0.26], "r²SCAN+rVV10": [-1.13, -0.88, -0.63], "optB88-vdW": [-0.66, -0.41, -0.17], "RPBE": [0.28, 0.53, 0.77]}, "log10_rate_constant_per_s": {"rev-vdW-DF2": [-4.1, -0.5, 1.9], "r²SCAN+rVV10": [-8.1, -3.8, -0.9], "optB88-vdW": [-3.1, 0.3, 2.6], "RPBE": [6.9, 8.6, 9.7], "range": [15.0, 12.4, 10.6], "range_without_RPBE": [5.0, 4.1, 3.5]}}, "in_rev-vdW-DF2": {"bonded": "Cl to 2 Rh; B to 2 Rh; H to 1 Rh", "bonds_to_the_slab_Å": {"Cl1–Rh(s)": [2.46, 2.49], "B2–Rh(s)": [2.11, 2.17], "H3–Rh(s)": [1.67]}, "own_bonds_Å": {"Cl1–B2": 2.03, "B2–H3": 1.41, "B2–Cl4": 1.8}, "bader_charge_e": -0.23, "bader_charges_e": {"Cl1": -0.46, "B2": 1.12, "H3": -0.24, "Cl4": -0.64}, "work_function_eV": {"clean": 5.37, "with_it": 5.38}, "d_band_centre_of_the_bonded_atoms_when_clean_eV": -1.69, "largest_move_of_a_slab_atom_Å": 0.13, "wavenumbers_cm-1": "52 66 124 129 185 209 336 404 574 734 1075 1733", "poses_and_their_eV_above_it_on_the_structures_mesh": [["Cl to 2 Rh; B to 2 Rh; H to 1 Rh; Cl to 1 Rh", -0.01], ["Cl to 1 Rh; B to 2 Rh; H to 1 Rh; Cl to 2 Rh", -0.01], ["Cl to 2 Rh; B to 2 Rh; H to 1 Rh", 0.0], ["Cl to 1 Rh (×2); B to 1 Rh", 0.3], ["Cl to 2 Rh; B to 1 Rh; Cl to 1 Rh", 0.32]], "structure_Å": "Cl1 0.00 0.00 2.06; B2 0.03 2.00 1.70; H3 -1.35 2.29 1.79; Cl4 0.73 2.82 3.13; Rh(s) -1.43 -0.37 0.05; Rh(s) 1.39 -0.35 0.06; Rh(s) -1.41 2.39 0.12; Rh(s) 1.29 2.35 0.05"}, "run_times": ["a search for a fragment's poses with the learned potential PET-MAD (84 atoms): 768 s on 16 vCPUs (AMD EPYC).", "relaxations with a learned potential, and not DFT (84 atoms): 13 s on one shared H100.", "rev-vdW-DF2 relaxation of a slab, 6 runs (80 to 84 atoms): 67 to 307 s each on 16 vCPUs (AMD EPYC, Intel Xeon).", "rev-vdW-DF2 single point on a slab, with a search for lower electronic states, 4 runs (80 to 84 atoms): 36 to 689 s each on 16 vCPUs (AMD EPYC, Intel Xeon).", "r²SCAN+rVV10 single point on a slab, with a search for lower electronic states, 2 runs (80 to 84 atoms): 157 to 334 s each on 16 vCPUs (AMD EPYC).", "optB88-vdW single point on a slab, with a search for lower electronic states, 2 runs (80 to 84 atoms): 121 to 129 s each on 16 vCPUs (Intel Xeon).", "RPBE single point on a slab, with a search for lower electronic states, 2 runs (80 to 84 atoms): 53 to 153 s each on 16 vCPUs (AMD EPYC, Intel Xeon).", "rev-vdW-DF2 force constants of an adsorbate by finite differences in the DFT code (84 atoms): 470 s on 16 vCPUs (AMD EPYC)."]}